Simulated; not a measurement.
{"series": "surface segregation, as the strain changes (dopant: C; its sublattice: anion sites; crystal: GaAs; face: (001)-c(4×4)β; cover: none)", "what_changes": "the strain", "about": "These values are gathered from the members' own records, and the series may have further members that aren't given here. A pair of members is compared in the methods that have both. The methods disagree on it if two put it in opposite orders, each by more than any stated margin, and it's otherwise too close to tell if one is within that margin. Signs are counted likewise. A percentage is null where the mean size is within the margin. Agreement between methods doesn't show that they're right.", "quantities": [{"quantity": "the segregation energy from a deep layer to the lowest site in the outermost layer of the atoms that it replaces, with any cover left in place, in eV", "methods_and_checks": ["Plane-wave PAW DFT on slabs in the DFT code, with no zero-point terms. The structures were relaxed with r²SCAN+rVV10, and any other method is a single point on those. This sort of step missed our check against measurements. Against 6 measured segregation enthalpies on Si(001) and Ge(001), r²SCAN+rVV10 was off by 0.29 eV on average (53% of their mean size), and too low in 4. On the same structures the error was 0.30 eV (53%) in HSE06-D3(BJ), 0.26 eV (47%) in rev-vdW-DF2, 0.28 eV (51%) in RPBE. Of 9 differences over 0.3 eV between those cases, r²SCAN+rVV10 had the right sign in 8, and was off by 0.39 eV (72%) on average. The references are all one laboratory's, from growth that may not have reached equilibrium, and no compound was checked. RPBE has no dispersion term, so can put a state that dispersion binds, as it does a large adsorbed molecule, far too high. The methods' agreement is therefore also counted without it. "], "members": [{"member": "strained by −3.0% in its plane", "note": "The program warned of one of its states in HSE06-D3(BJ).", "r²SCAN+rVV10": 0.63, "HSE06-D3(BJ)": 0.32, "rev-vdW-DF2": 0.93, "RPBE": 0.89}, {"member": "none", "note": "Its own record lists a doubt. The program warned of one of its states in HSE06-D3(BJ).", "r²SCAN+rVV10": 0.19, "HSE06-D3(BJ)": -0.11, "rev-vdW-DF2": 0.44, "RPBE": 0.36}, {"member": "strained by +3.0% in its plane", "note": "Its own record lists a doubt.", "r²SCAN+rVV10": -0.01, "HSE06-D3(BJ)": -0.27, "rev-vdW-DF2": 0.16, "RPBE": 0.02}], "agreement": {"margin": 0.03, "all methods but RPBE": {"on_each_member's_sign": {"agree": 1, "disagree": 2}, "on_each_pair's_order": {"agree": 3, "disagree": 0}}, "all methods": {"on_each_member's_sign": {"agree": 1, "disagree": 2}, "on_each_pair's_order": {"agree": 3, "disagree": 0}}, "HSE06-D3(BJ) against r²SCAN+rVV10": {"on_each_member's_sign": {"agree": 1, "disagree": 1, "too_close_to_tell": 1}, "on_each_pair's_order": {"agree": 3, "disagree": 0}, "mean_difference": -0.29, "mean_absolute_difference_as_percent_of_the_mean_size": 104.8, "mean_absolute_difference_in_changes_between_members_as_percent_of_their_mean_size": 7.8}, "rev-vdW-DF2 against r²SCAN+rVV10": {"on_each_member's_sign": {"agree": 2, "disagree": 0, "too_close_to_tell": 1}, "on_each_pair's_order": {"agree": 3, "disagree": 0}, "mean_difference": 0.24, "mean_absolute_difference_as_percent_of_the_mean_size": 86.7, "mean_absolute_difference_in_changes_between_members_as_percent_of_their_mean_size": 20.3}, "RPBE against r²SCAN+rVV10": {"on_each_member's_sign": {"agree": 2, "disagree": 0, "too_close_to_tell": 1}, "on_each_pair's_order": {"agree": 3, "disagree": 0}, "mean_difference": 0.153, "mean_absolute_difference_as_percent_of_the_mean_size": 55.4, "mean_absolute_difference_in_changes_between_members_as_percent_of_their_mean_size": 35.9}}}, {"quantity": "the segregation energy from a deep layer to the lowest site in the second outermost layer of the atoms that it replaces, with any cover left in place, in eV", "methods_and_checks": ["Plane-wave PAW DFT on slabs in the DFT code, with no zero-point terms. The structures were relaxed with r²SCAN+rVV10, and any other method is a single point on those. This sort of step missed our check against measurements. Against 6 measured segregation enthalpies on Si(001) and Ge(001), r²SCAN+rVV10 was off by 0.29 eV on average (53% of their mean size), and too low in 4. On the same structures the error was 0.30 eV (53%) in HSE06-D3(BJ), 0.26 eV (47%) in rev-vdW-DF2, 0.28 eV (51%) in RPBE. Of 9 differences over 0.3 eV between those cases, r²SCAN+rVV10 had the right sign in 8, and was off by 0.39 eV (72%) on average. The references are all one laboratory's, from growth that may not have reached equilibrium, and no compound was checked. RPBE has no dispersion term, so can put a state that dispersion binds, as it does a large adsorbed molecule, far too high. The methods' agreement is therefore also counted without it. "], "members": [{"member": "strained by −3.0% in its plane", "note": "The program warned of one of its states in HSE06-D3(BJ).", "r²SCAN+rVV10": 0.22, "HSE06-D3(BJ)": 0.18, "rev-vdW-DF2": 0.28, "RPBE": 0.26}, {"member": "none", "note": "Its own record lists a doubt. The program warned of one of its states in HSE06-D3(BJ).", "r²SCAN+rVV10": -0.11, "HSE06-D3(BJ)": -0.36, "rev-vdW-DF2": 0.12, "RPBE": 0.06}, {"member": "strained by +3.0% in its plane", "note": "Its own record lists a doubt.", "r²SCAN+rVV10": -0.22, "HSE06-D3(BJ)": -0.46, "rev-vdW-DF2": -0.04, "RPBE": -0.16}], "agreement": {"margin": 0.03, "all methods but RPBE": {"on_each_member's_sign": {"agree": 2, "disagree": 1}, "on_each_pair's_order": {"agree": 3, "disagree": 0}}, "all methods": {"on_each_member's_sign": {"agree": 2, "disagree": 1}, "on_each_pair's_order": {"agree": 3, "disagree": 0}}, "HSE06-D3(BJ) against r²SCAN+rVV10": {"on_each_member's_sign": {"agree": 3, "disagree": 0}, "on_each_pair's_order": {"agree": 3, "disagree": 0}, "mean_difference": -0.177, "mean_absolute_difference_as_percent_of_the_mean_size": 96.4, "mean_absolute_difference_in_changes_between_members_as_percent_of_their_mean_size": 47.7}, "rev-vdW-DF2 against r²SCAN+rVV10": {"on_each_member's_sign": {"agree": 2, "disagree": 1}, "on_each_pair's_order": {"agree": 3, "disagree": 0}, "mean_difference": 0.157, "mean_absolute_difference_as_percent_of_the_mean_size": 85.5, "mean_absolute_difference_in_changes_between_members_as_percent_of_their_mean_size": 38.6}, "RPBE against r²SCAN+rVV10": {"on_each_member's_sign": {"agree": 2, "disagree": 1}, "on_each_pair's_order": {"agree": 3, "disagree": 0}, "mean_difference": 0.09, "mean_absolute_difference_as_percent_of_the_mean_size": 49.1, "mean_absolute_difference_in_changes_between_members_as_percent_of_their_mean_size": 29.5}}}]}